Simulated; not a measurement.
{"material": "amorphous SiO₂/largely crystalline HfO₂ with an oxide layer of Rb, at 10.9×10¹⁴ cations/cm²", "family": "thinner and thicker dipole layers between amorphous silica and largely crystalline hafnia", "design": {"dopant": "Rb", "codopant": null, "share": 50, "cations": 12}, "added_cations_1e14_per_cm2": {"Rb": 10.88}, "method": "Learned potentials made this structure. NEP89 quenched the two films, and PET-MAD relaxed them, and then, with every mass set to 25 u, melted the middle of the stack at 5000 K, held it at 3200 K for 4.5 ps, cooled it to 1400 K in 9 ps and then to 100 K, and relaxed it. r²SCAN at 500 eV (PAW, Γ point, dipole correction) then relaxed it for up to 12 steps, towards 0.12 eV/Å. Atoms tagged 0 stayed where the potentials put them, and those tagged 2 moved as one body. The undoped stacks' and crystalline oxides' values were calculated beforehand in the DFT code, with the same PAW files. A threshold shift is the vacuum step of a blank, which is the same stack with a layer of HfO₂, less this stack's. The blank's layer has as many cations as this one. What HSE06 adds to the blank is taken from a blank with eight. No cell was tested for whether bonds still join the silica to the hafnia.", "check_against_measurements": "At this dose the method failed its check. With La, Al and Y, mean shifts from the blank were 0.37 V off, where predicting no shift gives 0.29, though the three came out in the measured order. From the stack with no layer, which wasn't the check's zero, they were 0.20 V off. The measured values were interpolated or scaled from other doses, and the other elements and quantities are unchecked at this one. No measured shift was compared for Rb.", "limits": "There is no silicon channel, gate metal or fixed charge, and the layer was put at the interface by hand. The potentials have no explicit long-range electrostatics. PET-MAD's energies favour large dipoles more than r²SCAN's do, so it probably exaggerates differences between layers. The slab's free faces can set its gap. The melt's height is fixed by an assumed volume for each oxide, which the added thickness mostly repeats.", "note": "This is one small glass. Its step scatters from glass to glass by 0.6 to 1.2 V, depending on the layer, so only the mean of many is a prediction. A state's shares are as the DFT code divides it among the atoms, and another division would give other shares.", "zero_of_the_shifts": "The blank only adds HfO₂ to HfO₂, which should shift nothing, yet its vacuum step lies 0.41 ± 0.05 V from that of the stack with no layer, for an unknown cause. So the zero of these shifts is unsure by about that much, and those from the blank were mostly more negative than the measured ones.", "threshold_shift_of_all_cells_V": {"mean": -2.973, "standard_error": 0.124, "cells": 98, "mean_from_the_stack_with_no_layer": -2.576}, "r2SCAN": {"vacuum_step_hafnia_less_silica_eV": 1.488, "slab_gap_eV": 2.263, "highest_filled_state_shares": {"O": 0.96, "Si": 0.0, "Hf": 0.04, "Rb": 0.0}, "lowest_empty_state_shares": {"O": 0.64, "Si": 0.28, "Hf": 0.0, "Rb": 0.07}, "threshold_shift_V": -3.419, "largest_force_left_eV_per_angstrom": 0.101, "dopants": {"Rb": {"effective_coordination_number": 4.81, "oxygen_bond_angstrom": 2.884, "share_of_its_oxygens_on_Si": 0.51, "share_of_its_oxygens_on_Hf": 0.54}}, "Si_O_Si_bridges": 45, "oxygens_on_one_Si": 6, "O_O_bonds": 0}, "structure_from_the_learned_potentials": {"cell_angstrom": [10.5, 10.5, 31.0], "elements": "O O O Si O Si O Si O O O Si Si O Si O Si O O Si O O O Si Si O O O Si Si O Si O Si O Si O Si O Si O O Si O Si O O O O Si O O O O O O O O O O Si O Si O Si O O O O O Si O O O O O Hf O Hf Hf Hf Hf O O O O Hf O O Hf O O Hf O O Hf O O Hf O O O Hf O O O O Hf O Hf Hf O O O Hf O Hf O Hf O Hf O O Hf O O O O O O O O O O Hf Hf O Hf O Hf O O Hf O O Rb O Rb Rb Rb Rb O Rb Rb Rb O O O Rb Rb Rb Rb", "tags": "000101100101110000010110110111000110101010011011010010101100001101010001111121112211212122222212221121112121221222111212111222212112112122122112111111111111111111", "positions_angstrom": [[5.747, 2.725, 7.769], [1.735, 3.892, 5.8], [0.318, 4.396, 7.947], [6.584, 2.753, 9.147], [6.294, 5.914, 7.629], [6.89, 2.901, 12.006], [1.68, 3.977, 10.41], [0.259, 4.372, 6.32], [9.318, 0.576, 5.539], [10.376, 3.666, 15.066], [5.131, 6.697, 5.533], [0.512, 7.189, 12.071], [0.745, 4.868, 9.404], [10.291, 3.315, 12.038], [8.843, 1.992, 6.199], [10.344, 5.91, 5.916], [7.461, 5.685, 8.731], [9.013, 8.357, 6.179], [1.593, 8.544, 7.903], [6.844, 8.175, 10.802], [6.5, 4.325, 5.578], [5.53, 8.844, 10.024], [9.877, 6.034, 12.355], [5.953, 2.95, 6.18], [1.586, 7.852, 9.395], [6.671, 7.938, 12.333], [3.918, 0.04, 8.766], [9.797, 5.035, 10.11], [1.349, 4.191, 14.666], [4.227, 8.954, 9.114], [9.634, 3.344, 5.709], [9.035, 6.769, 6.381], [1.346, 0.962, 8.571], [1.421, 3.081, 11.84], [7.689, 1.425, 11.781], [6.416, 5.857, 6.0], [0.48, 7.995, 10.641], [2.049, 9.017, 6.42], [7.21, 1.258, 9.254], [10.226, 0.905, 8.602], [7.145, 6.718, 9.979], [4.352, 7.884, 7.872], [3.193, 3.701, 6.528], [1.612, 6.243, 9.195], [9.432, 4.613, 11.631], [0.735, 9.336, 5.563], [2.985, 8.384, 10.031], [7.899, 4.208, 11.893], [9.304, 1.963, 7.768], [1.87, 7.191, 14.042], [8.743, 6.346, 7.953], [9.842, 10.011, 7.875], [1.978, 3.928, 13.173], [4.4, 3.028, 5.615], [7.918, 9.469, 10.576], [3.531, 5.275, 7.01], [5.894, 2.982, 10.627], [2.014, 1.649, 11.816], [7.236, 1.981, 5.864], [2.794, 10.474, 6.528], [9.833, 9.723, 6.275], [7.792, 6.409, 5.425], [8.097, 0.57, 10.43], [1.416, 5.842, 14.864], [3.943, 6.858, 6.636], [9.669, 0.876, 10.12], [7.516, 4.09, 9.048], [2.043, 6.667, 12.426], [2.828, 7.73, 5.822], [3.059, 2.506, 7.651], [2.815, 0.906, 7.88], [2.945, 8.028, 14.778], [2.157, 9.158, 21.958], [0.78, 3.916, 19.492], [6.056, 5.832, 20.606], [8.789, 4.967, 20.166], [0.342, 5.676, 25.144], [5.902, 0.389, 21.26], [9.531, 2.971, 19.831], [0.432, 10.055, 21.322], [2.093, 8.34, 24.04], [7.341, 5.677, 25.144], [3.969, 0.982, 15.58], [4.064, 9.053, 19.749], [7.342, 6.929, 23.561], [8.021, 1.377, 19.901], [9.091, 8.34, 24.042], [3.525, 1.11, 20.528], [7.34, 4.205, 23.757], [5.588, 3.089, 24.046], [0.34, 9.455, 23.757], [9.09, 4.529, 25.572], [7.343, 0.424, 25.15], [7.339, 1.678, 23.569], [5.782, 3.049, 21.895], [0.341, 0.424, 25.151], [5.596, 9.777, 25.572], [2.091, 4.527, 25.574], [8.343, 6.435, 18.762], [2.13, 3.254, 21.954], [7.344, 9.458, 23.753], [4.45, 6.573, 18.618], [5.374, 4.827, 18.471], [7.205, 8.067, 19.14], [5.586, 1.721, 25.523], [1.999, 1.801, 17.895], [2.09, 6.969, 25.512], [3.789, 2.233, 16.977], [5.591, 6.972, 25.514], [3.84, 5.676, 25.142], [0.419, 2.341, 16.691], [3.838, 4.203, 23.754], [9.089, 9.776, 25.575], [9.093, 1.719, 25.523], [4.008, 9.919, 21.528], [9.048, 9.815, 21.937], [5.497, 7.679, 20.03], [2.089, 1.717, 25.525], [7.784, 0.811, 21.74], [5.589, 4.531, 25.568], [5.395, 1.939, 19.959], [7.085, 5.535, 17.581], [9.683, 6.941, 17.561], [2.089, 3.086, 24.049], [0.341, 6.928, 23.559], [3.842, 6.929, 23.559], [2.094, 9.774, 25.57], [5.388, 8.4, 21.919], [9.094, 6.97, 25.516], [0.416, 1.394, 20.392], [0.279, 8.935, 19.861], [0.341, 1.676, 23.567], [6.633, 3.55, 19.539], [4.869, 3.956, 16.759], [9.089, 3.089, 24.048], [2.162, 2.619, 20.176], [3.838, 1.678, 23.567], [5.594, 8.34, 24.04], [8.725, 2.902, 21.858], [3.843, 0.424, 25.15], [3.846, 9.456, 23.756], [5.244, 1.308, 18.093], [7.143, 4.389, 21.388], [0.341, 4.204, 23.757], [10.403, 0.694, 15.939], [7.227, 2.543, 16.155], [3.944, 3.45, 19.332], [1.726, 5.915, 17.8], [4.188, 5.525, 10.515], [4.701, 5.098, 14.342], [8.802, 9.935, 13.585], [2.22, 3.46, 15.825], [1.85, 5.961, 21.418], [5.003, 9.176, 16.752], [1.847, 0.142, 14.131], [6.082, 2.909, 13.332], [0.457, 8.052, 13.496], [9.386, 2.713, 17.854], [8.762, 6.014, 15.183], [8.91, 9.994, 18.15], [4.538, 0.63, 12.338], [1.899, 9.505, 17.898]]}, "structure_after_r2SCAN": {"cell_angstrom": [10.5, 10.5, 31.0], "elements": "O O O Si O Si O Si O O O Si Si O Si O Si O O Si O O O Si Si O O O Si Si O Si O Si O Si O Si O Si O O Si O Si O O O O Si O O O O O O O O O O Si O Si O Si O O O O O Si O O O O O Hf O Hf Hf Hf Hf O O O O Hf O O Hf O O Hf O O Hf O O Hf O O O Hf O O O O Hf O Hf Hf O O O Hf O Hf O Hf O Hf O O Hf O O O O O O O O O O Hf Hf O Hf O Hf O O Hf O O Rb O Rb Rb Rb Rb O Rb Rb Rb O O O Rb Rb Rb Rb", "tags": "000101100101110000010110110111000110101010011011010010101100001101010001111121112211212122222212221121112121221222111212111222212112112122122112111111111111111111", "positions_angstrom": [[5.747, 2.725, 7.769], [1.735, 3.892, 5.8], [0.318, 4.396, 7.947], [6.58, 2.752, 9.15], [6.294, 5.914, 7.629], [6.832, 2.952, 11.976], [1.683, 4.025, 10.38], [0.259, 4.372, 6.32], [9.318, 0.576, 5.539], [10.141, 3.834, 14.881], [5.131, 6.697, 5.533], [0.395, 7.234, 11.992], [0.746, 4.902, 9.392], [10.244, 3.313, 11.92], [8.843, 1.992, 6.199], [10.344, 5.91, 5.916], [7.461, 5.685, 8.731], [9.013, 8.357, 6.179], [1.593, 8.544, 7.903], [6.823, 8.168, 10.814], [6.5, 4.325, 5.578], [5.528, 8.826, 10.008], [9.785, 6.064, 12.293], [5.953, 2.95, 6.18], [1.571, 7.861, 9.391], [6.592, 7.872, 12.33], [3.918, 0.04, 8.766], [9.787, 5.078, 10.065], [1.154, 4.29, 14.583], [4.216, 8.952, 9.122], [9.634, 3.344, 5.709], [9.035, 6.769, 6.381], [1.346, 0.962, 8.571], [1.384, 3.125, 11.792], [7.637, 1.468, 11.795], [6.416, 5.857, 6.0], [0.394, 8.02, 10.546], [2.049, 9.017, 6.42], [7.214, 1.262, 9.26], [10.226, 0.905, 8.602], [7.157, 6.734, 9.963], [4.352, 7.884, 7.872], [3.193, 3.701, 6.528], [1.616, 6.263, 9.16], [9.394, 4.63, 11.578], [0.735, 9.336, 5.563], [2.967, 8.396, 10.03], [7.862, 4.233, 11.824], [9.304, 1.963, 7.768], [1.756, 7.266, 13.934], [8.743, 6.346, 7.953], [9.842, 10.011, 7.875], [1.862, 3.993, 13.12], [4.4, 3.028, 5.615], [7.879, 9.487, 10.645], [3.531, 5.275, 7.01], [5.853, 2.997, 10.589], [2.009, 1.712, 11.707], [7.236, 1.981, 5.864], [2.794, 10.474, 6.528], [9.833, 9.723, 6.275], [7.792, 6.409, 5.425], [8.077, 0.587, 10.473], [1.314, 5.937, 14.767], [3.943, 6.858, 6.636], [9.649, 0.861, 10.112], [7.516, 4.09, 9.048], [1.929, 6.722, 12.324], [2.828, 7.73, 5.822], [3.059, 2.506, 7.651], [2.815, 0.906, 7.88], [2.856, 8.128, 14.6], [1.608, 9.144, 21.53], [0.25, 3.664, 18.694], [5.82, 5.921, 20.062], [8.383, 4.963, 19.719], [-0.22, 5.744, 24.727], [5.343, 0.435, 21.002], [8.944, 2.902, 19.403], [-0.122, 10.01, 20.914], [1.531, 8.408, 23.622], [6.779, 5.744, 24.727], [3.742, 1.057, 15.217], [3.55, 9.098, 19.319], [6.781, 6.996, 23.143], [7.469, 1.294, 19.586], [8.53, 8.407, 23.625], [3.008, 1.134, 20.186], [6.778, 4.272, 23.339], [5.027, 3.157, 23.629], [-0.221, 9.523, 23.339], [8.528, 4.596, 25.154], [6.781, 0.492, 24.733], [6.778, 1.746, 23.151], [5.227, 3.202, 21.479], [-0.22, 0.491, 24.733], [5.034, 9.845, 25.154], [1.53, 4.594, 25.157], [7.789, 6.503, 18.412], [1.506, 3.334, 21.461], [6.782, 9.525, 23.336], [3.92, 6.524, 18.29], [4.941, 4.817, 18.165], [6.621, 8.17, 18.643], [5.024, 1.788, 25.105], [1.651, 1.64, 17.56], [1.528, 7.036, 25.095], [3.429, 2.214, 16.697], [5.029, 7.039, 25.097], [3.278, 5.744, 24.725], [0.038, 2.447, 16.56], [3.276, 4.271, 23.337], [8.528, 9.843, 25.157], [8.531, 1.786, 25.105], [3.455, 9.915, 21.128], [8.496, 9.702, 21.523], [4.966, 7.713, 19.609], [1.527, 1.784, 25.108], [7.247, 0.733, 21.42], [5.027, 4.598, 25.151], [4.91, 1.97, 19.68], [6.581, 5.602, 17.173], [9.102, 7.017, 17.173], [1.527, 3.154, 23.632], [-0.221, 6.996, 23.142], [3.28, 6.997, 23.142], [1.532, 9.842, 25.152], [4.848, 8.41, 21.49], [8.532, 7.037, 25.099], [-0.134, 1.357, 19.998], [-0.248, 8.888, 19.447], [-0.221, 1.744, 23.15], [6.227, 3.53, 19.182], [4.544, 3.898, 16.46], [8.528, 3.156, 23.631], [1.644, 2.57, 19.741], [3.276, 1.745, 23.15], [5.032, 8.408, 23.623], [8.183, 2.934, 21.44], [3.282, 0.491, 24.732], [3.284, 9.524, 23.338], [4.83, 1.265, 17.83], [6.714, 4.426, 21.027], [-0.22, 4.271, 23.34], [10.093, 0.834, 15.649], [6.724, 2.355, 15.873], [3.476, 3.438, 18.946], [1.164, 6.031, 17.648], [4.16, 5.562, 10.856], [4.705, 5.504, 14.473], [8.547, 9.834, 13.847], [1.914, 3.531, 15.772], [1.085, 5.979, 21.031], [4.715, 9.265, 16.519], [1.532, 0.218, 13.942], [5.966, 3.069, 13.256], [0.338, 8.116, 13.388], [8.772, 2.53, 17.466], [8.321, 5.881, 14.896], [8.441, 10.031, 17.77], [4.424, 0.755, 12.556], [1.437, 9.449, 17.481]]}, "run_times": ["melt and quench of 2 cells with the learned potential PET-MAD, 64 runs (162 atoms): 3,650 to 7,437 s each on 4 vCPUs (AMD EPYC).", "r²SCAN relaxation, 106 runs (162 atoms): 187 to 972 s each on 16 vCPUs (AMD EPYC, Intel Xeon).", "HSE06 single point, 4 runs (162 atoms): 448 to 1,031 s each on 16 vCPUs (AMD EPYC, Intel Xeon).", "r²SCAN relaxation (162 atoms): 435 s on 16 vCPUs (AMD EPYC)."]}